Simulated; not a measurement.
{"formula": "Hg2SiF6", "space_group": "P-1", "property": "refractive index and optical absorption", "method": {"name": "r²SCAN+rVV10 by independent particles, moved to HSE06's gap, without excitons, local fields, phonons or spin–orbit coupling", "program": "dft", "known_error": "In our tests on 54 crystals with direct gaps over 1.2 eV, it missed the refractive index measured below the gap by 3% on average, while Abbe numbers were about a quarter too high, and absorption near the edge was often only half the measured."}, "notes": ["Local fields would lower the index and the absorption most for light polarised perpendicular to its layers. In our tests on four layered semiconductors, that index less the one within the layers was 0.2 to 0.6 too high, so a large birefringence may be half the real one, and a small one many times too small or of the wrong sign. If p, d or f levels of Hg form a band edge, spin–orbit coupling mixes them, which can shrink the spread between polarisations.", "The onsets rest on HSE06's gap, which is too narrow in such halides, and leave out excitons, which lower a real edge and so take back part of that error. In our tests on five, that gap lay from 1.5 eV under the measured edge of absorption to 0.3 above it.", "Coordinates of k are in the reciprocal axes of the conventional cell.", "The remaining notes are on the crystal's structure and ground state.", "The gap of a halide in r²SCAN+rVV10 is typically 25 to 35% too narrow, by our tests."], "values": {"refractive_index_at_long_wavelengths": 1.77, "electronic_permittivity": 3.15, "refractive_index_at_589_nm": 1.83, "refractive_index_at_589_nm_by_polarisation": {"at 40° from a": 1.69, "at 52° from b": 1.71, "at 39° from b": 2.06}, "birefringence_at_long_wavelengths": 0.295, "birefringence_at_589_nm": 0.368, "abbe_number": 19, "onset_of_direct_absorption_at_1_per_μm_eV": 4.1, "onset_above_band_gap_eV": 0.0, "onset_of_direct_absorption_at_10_per_μm_eV": 4.22, "direct_absorption_at_589_nm_per_μm": 0, "efficiency_of_an_ideal_solar_cell_0.5_μm_thick_by_direct_absorption_percent": 0.0}, "structure": {"cell": {"a": 4.958, "b": 4.918, "c": 5.527, "alpha": 95.76, "beta": 89.12, "gamma": 106.65}, "sites": [["Hg", "2i", 0.4088, 0.6398, 0.3582], ["Si", "1a", 0, 0, 0], ["F", "2i", 0.1295, 0.8891, 0.7385], ["F", "2i", 0.1979, 0.3371, 0.9713], ["F", "2i", 0.2718, 0.9462, 0.1611]], "relaxed_in": "r²SCAN+rVV10", "starting_structure": "a guess, made by putting other elements into another crystal's structure, and relaxing or resizing it with learned potentials"}, "ground_state": {"method": "r²SCAN+rVV10", "program": "dft", "energy_above_hull_meV_per_atom": 0, "magnetic_order": "none"}, "notes_on_the_results": {"notes": ["Every transition is moved up by 0.76 eV, which makes the least direct gap 4.10 eV, as in HSE06. That is also its band gap.", "The transition across r²SCAN+rVV10's least direct gap, at the zone-boundary point k = (0.5, −0.5, 0.5), is allowed: its Kane energy 2|p|²/m is 1.62 eV, as a mean over polarisations.", "Some polarisation reaches 1 per μm at 4.10 eV, and at 4.35 eV all of them do, a spread of 0.25 eV. The first polarisation lies at 35° from b and the last at 34° from c, 88° apart.", "Up to 11 eV, the mean ε₂, smoothed by 0.1 eV, has peaks of 4.3 at 4.5 eV and 3.9 at 7.4 eV."]}, "run_times": {"this_property": ["HSE06 single point with band energies (9 atoms, 48 k-points, bands at 5 k-points): 7 s on 16 vCPUs (AMD EPYC).", "r²SCAN+rVV10 single point with independent-particle optics (9 atoms, 144 k-points, 36-point k-mesh for the optics, 71 bands, k·p interpolation between the k-points): 31 s on 4 vCPUs (AMD EPYC).", "r²SCAN+rVV10 single point with independent-particle optics (9 atoms, 144 k-points, 1 k-point for the optics, 15 empty bands): 22 s on 4 vCPUs (AMD EPYC).", "Together these used 5.4 vCPU-minutes."]}}